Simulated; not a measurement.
{"formula": "CuCd2InS4", "space_group": "I-42m", "property": "band gap", "method": {"name": "HSE06, without phonons or spin–orbit coupling, but for the values that name the coupling", "program": "dft", "known_error": "In our tests on 80 compounds of Cu or Ag, HSE06 missed the measured gap by 0.35 eV on average, and was usually too narrow."}, "structure": {"cell": {"a": 5.679, "c": 11.519}, "sites": [["Cu", "2a", 0, 0, 0], ["Cd", "4d", 0, 0.5, 0.25], ["In", "2b", 0, 0, 0.5], ["S", "8i", 0.2372, 0.2372, 0.1152]], "relaxed_in": "r²SCAN", "starting_structure": "a calculated one, made by putting other elements into a structure from the Materials Project or the Crystallography Open Database and relaxing it with the learned potential PET-OMat"}, "values": {"band_gap_eV": 1.46, "gap_type": "direct", "valence_top_at": "Γ", "conduction_bottom_at": "Γ", "least_direct_gap_eV": 1.46, "band_gap_with_spin_orbit_eV": 1.45}, "ground_state": {"method": "r²SCAN", "program": "dft", "energy_above_hull_meV_per_atom": 11, "band_gap_eV": 0.6, "magnetic_order": "none"}, "notes_on_the_results": {"notes": ["The gap with spin–orbit coupling is HSE06's, less the 0.01 eV that the coupling takes from the gap in r²SCAN on this structure."]}, "run_times": {"this_property": ["HSE06 single point (8 atoms, 75 k-points): 37 s on 16 vCPUs (AMD EPYC).", "r²SCAN+SOC single point with band energies (8 atoms, 75 k-points, with a search for the band edges): 26 s on 16 vCPUs (AMD EPYC).", "Together these used 17 vCPU-minutes.", "Of these, the runs added for a study of the band edges with spin–orbit coupling used 6.9 vCPU-minutes."]}}